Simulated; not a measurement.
{"formula": "PdAuZn5", "space_group": "P4/mmm", "property": "electric field gradients and quadrupole couplings", "method": {"name": "r²SCAN", "program": "our DFT code", "known_error": "These runs use's own PAW data, which differ from the ground state's."}, "notes": ["The gradients are for atoms at rest. Vzz is the tensor's principal value of largest size. A coupling is the size of eQVzz/h, for the isotope's tabulated quadrupole moment Q (Stone, IAEA, INDC(NDS)-0833, 2021). A site's number counts its element's sites in the structure's order.", "Spin–orbit coupling is left out, which can move the gradients at and beside Au. In our tests it moved some heavy elements' by next to nothing, and Bi's in Bi₂Se₃ by over half."], "caution": "Some of these results are doubtful; see the notes after them.", "values": {"sites": {"Pd": {"Vzz_1e21_V_per_m2": -0.42, "asymmetry": 0.0, "isotope": "105Pd", "quadrupole_coupling_size_MHz": 6.78, "highest_NQR_line_MHz": 2.03}, "Au": {"Vzz_1e21_V_per_m2": 19.3, "asymmetry": 0.0, "Vzz_axis": "along c", "isotope": "197Au", "quadrupole_coupling_size_MHz": 255, "highest_NQR_line_MHz": 128}, "Zn1": {"Vzz_1e21_V_per_m2": -4.68, "asymmetry": 0.0, "isotope": "67Zn", "quadrupole_coupling_size_MHz": 13.8, "highest_NQR_line_MHz": 4.14}, "Zn2": {"Vzz_1e21_V_per_m2": 4.4, "asymmetry": 0.21, "isotope": "67Zn", "quadrupole_coupling_size_MHz": 13.0, "highest_NQR_line_MHz": 3.86}}}, "structure": {"cell": {"a": 4.469, "c": 5.539}, "sites": [["Pd", "1a", 0, 0, 0], ["Au", "1d", 0.5, 0.5, 0.5], ["Zn", "1b", 0, 0, 0.5], ["Zn", "4i", 0, 0.5, 0.2324]], "relaxed_in": "r²SCAN", "starting_structure": "a calculated one from the Alexandria database"}, "ground_state": {"method": "r²SCAN", "program": "our DFT code", "energy_above_hull_meV_per_atom": 70, "magnetic_order": "none"}, "notes_on_the_results": {"notes": ["By Löwdin's projections in our DFT code, Au's d orbitals hold 9.80 electrons, and dxy + dx²−y² − (dxz + dyz)/2 − dz² is −0.03, with z along the axis of Vzz. These counts move charge from anions to cations, so they compare only between sites with like neighbours, and to about 0.03 electron. A positive imbalance makes Vzz more positive, but uneven p orbitals, which aren't counted, often outweigh it.", "The gradient at Pd is what is left of large parts that cancel. In our repeats of gradients over 0.3 × 10²¹ V/m² that passed our other checks, our DFT code's and VASP's sizes differed by over a quarter at 3 of 36 sites of Pd.", "The gradient at Au is less sure than the known error says. Those of linear gold(I) were 11 to 38% too small, and those of square-planar gold(III) up to 1.9 mm/s off, most of all where the measured one is near zero.", "At Pd, Zn1 and Zn2, a coarser mesh of k-points may change the gradient by up to a quarter, or by 0.04 × 10²¹ V/m² where it is small."]}, "run_times": {"this_property": ["Our DFT code, r²SCAN single point with electric field gradients (7 atoms, 3,380 k-points): 21 s on 4 vCPUs (Intel Xeon).", "Our DFT code, r²SCAN single point with electric field gradients on a coarser k-mesh as a check (7 atoms, 1,568 k-points): 15 s on 4 vCPUs (Intel Xeon).", "Our DFT code, r²SCAN single point (7 atoms, 768 k-points): 16 s on 4 vCPUs (AMD EPYC).", "Together these used 3.5 vCPU-minutes."]}}